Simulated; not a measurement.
{"formula": "C12H18N4", "space_group": "P2_1/c", "property": "electric field gradients and quadrupole couplings", "method": {"name": "r²SCAN+rVV10", "program": "dft", "known_error": "In our tests on 74 crystals, 83 quadrupole couplings of various elements lay typically 10% from the measured ones, and within 25% four times in five, though small ones can be far off."}, "notes": ["The gradients are for atoms at rest. Vzz is the tensor's principal value of largest size. A coupling is the size of eQVzz/h, for the isotope's tabulated quadrupole moment Q (Stone, IAEA, INDC(NDS)-0833, 2021). A site's number counts its element's sites in the structure's order.", "Our tests had no ²H, and no ¹⁴N in a molecule. Where water or a CH₃, NH₃ or NH₄ group turns, a measured coupling is an average, and can be far smaller.", "The remaining notes are on the crystal's structure and ground state.", "In a crystal of molecules, the gap in r²SCAN+rVV10 was typically 35 to 45% narrower than by G₀W₀ in our tests."], "caution": "Some of these results are doubtful; see the notes after them.", "structure": {"cell": {"a": 7.626, "b": 7.283, "c": 11.029, "beta": 111.38}, "sites": [["C", "4e", 0.04, 0.0609, 0.0549], ["C", "4e", 0.0431, 0.2158, 0.6994], ["C", "4e", 0.2224, 0.0772, 0.1461], ["C", "4e", 0.2231, 0.2163, 0.2356], ["C", "4e", 0.2689, 0.5875, 0.0416], ["C", "4e", 0.3711, 0.7101, 0.4035], ["H", "4e", -0.0166, 0.109, 0.7402], ["H", "4e", 0.181, 0.5846, 0.1004], ["H", "4e", 0.2246, 0.4762, 0.9694], ["H", "4e", 0.3429, 0.238, 0.8178], ["H", "4e", 0.3388, -0.0061, 0.1465], ["H", "4e", 0.3355, 0.6917, 0.8224], ["H", "4e", 0.3539, 0.571, 0.3643], ["H", "4e", 0.4148, 0.5638, 0.1052], ["H", "4e", 0.5183, 0.7299, 0.4654], ["N", "4e", 0.0666, 0.6896, 0.4096], ["N", "4e", 0.2554, 0.731, 0.4825]], "relaxed_in": "r²SCAN+rVV10", "starting_structure": "a measured one from the Crystallography Open Database"}, "values": {"sites": {"C1": {"Vzz_1e21_V_per_m2": -1.91, "asymmetry": 0.93}, "C2": {"Vzz_1e21_V_per_m2": -2.2, "asymmetry": 0.53}, "C3": {"Vzz_1e21_V_per_m2": 1.3, "asymmetry": 0.62}, "C4": {"Vzz_1e21_V_per_m2": 1.42, "asymmetry": 0.23}, "C5": {"Vzz_1e21_V_per_m2": 2.66, "asymmetry": 0.12}, "C6": {"Vzz_1e21_V_per_m2": 2.58, "asymmetry": 0.04}, "H1": {"Vzz_1e21_V_per_m2": 2.91, "asymmetry": 0.11, "isotope": "2H", "quadrupole_coupling_size_MHz": 0.201, "highest_NQR_line_MHz": 0.157}, "H2": {"Vzz_1e21_V_per_m2": 2.76, "asymmetry": 0.06, "isotope": "2H", "quadrupole_coupling_size_MHz": 0.191, "highest_NQR_line_MHz": 0.146}, "H3": {"Vzz_1e21_V_per_m2": 2.6, "asymmetry": 0.06, "isotope": "2H", "quadrupole_coupling_size_MHz": 0.18, "highest_NQR_line_MHz": 0.138}, "H4": {"Vzz_1e21_V_per_m2": 3.05, "asymmetry": 0.07, "isotope": "2H", "quadrupole_coupling_size_MHz": 0.211, "highest_NQR_line_MHz": 0.162}, "H5": {"Vzz_1e21_V_per_m2": 3.06, "asymmetry": 0.04, "isotope": "2H", "quadrupole_coupling_size_MHz": 0.211, "highest_NQR_line_MHz": 0.161}, "H6": {"Vzz_1e21_V_per_m2": 2.61, "asymmetry": 0.06, "isotope": "2H", "quadrupole_coupling_size_MHz": 0.18, "highest_NQR_line_MHz": 0.138}, "H7": {"Vzz_1e21_V_per_m2": 2.79, "asymmetry": 0.07, "isotope": "2H", "quadrupole_coupling_size_MHz": 0.193, "highest_NQR_line_MHz": 0.148}, "H8": {"Vzz_1e21_V_per_m2": 2.78, "asymmetry": 0.07, "isotope": "2H", "quadrupole_coupling_size_MHz": 0.192, "highest_NQR_line_MHz": 0.147}, "H9": {"Vzz_1e21_V_per_m2": 2.77, "asymmetry": 0.06, "isotope": "2H", "quadrupole_coupling_size_MHz": 0.192, "highest_NQR_line_MHz": 0.147}, "N1": {"Vzz_1e21_V_per_m2": -8.58, "asymmetry": 0.54, "Vzz_axis": "at 87° to its shortest bond (to C)", "isotope": "14N", "quadrupole_coupling_size_MHz": 4.24, "highest_NQR_line_MHz": 3.75}, "N2": {"Vzz_1e21_V_per_m2": -14.8, "asymmetry": 0.47, "Vzz_axis": "at 79° to its shortest bond (to N)", "isotope": "14N", "quadrupole_coupling_size_MHz": 7.32, "highest_NQR_line_MHz": 6.35}}}, "ground_state": {"method": "r²SCAN+rVV10", "program": "dft", "energy_above_hull_meV_per_atom": 236, "magnetic_order": "none"}, "notes_on_the_results": {"notes": ["By Löwdin's projections, N1's p orbital along the axis of Vzz holds 1.53 electrons, and the two across it 1.13 each on average; N2's p orbital along the axis of Vzz holds 1.72 electrons, and the two across it 1.06 each on average. These counts move charge from anions to cations, so they compare only between sites with like neighbours, and to about 0.03 electron. In our tests such counts followed large changes of a gradient, but not always those of about 10%.", "Where the asymmetry is near 1, Vzz's sign and axis say little."]}, "run_times": {"this_property": ["r²SCAN+rVV10 single point with electric field gradients (68 atoms, 72 k-points): 11 s on 16 vCPUs (AMD EPYC).", "r²SCAN+rVV10 single point (68 atoms, 72 k-points): 25 s on 16 vCPUs (AMD EPYC).", "Together these used 9.6 vCPU-minutes."]}}